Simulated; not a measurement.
{"formula": "Zr6CuAu", "space_group": "Pm-3", "property": "electric field gradients and quadrupole couplings", "method": {"name": "r²SCAN", "program": "dft", "known_error": "In our tests on 74 crystals, 83 quadrupole couplings of various elements lay typically 10% from the measured ones, and within 25% four times in five, though small ones can be far off."}, "notes": ["The gradients are for atoms at rest. Vzz is the tensor's principal value of largest size. A coupling is the size of eQVzz/h, for the isotope's tabulated quadrupole moment Q (Stone, IAEA, INDC(NDS)-0833, 2021).", "Spin–orbit coupling is left out, which can move the gradients at and beside Au. In our tests it moved some heavy elements' by next to nothing, and Bi's in Bi₂Se₃ by over half."], "values": {"sites": {"Zr": {"Vzz_1e21_V_per_m2": 13.2, "asymmetry": 0.16, "Vzz_axis": "along ⟨100⟩ (towards a neighbouring Zr)", "isotope": "91Zr", "quadrupole_coupling_size_MHz": 56.2, "highest_NQR_line_MHz": 16.8}, "Cu": {"Vzz_1e21_V_per_m2": 0.0}, "Au": {"Vzz_1e21_V_per_m2": 0.0}}}, "structure": {"cell": {"a": 5.476}, "sites": [["Zr", "6f", 0.2484, 0, 0.5], ["Cu", "1a", 0, 0, 0], ["Au", "1b", 0.5, 0.5, 0.5]], "relaxed_in": "r²SCAN", "starting_structure": "a calculated one from the Alexandria database"}, "ground_state": {"method": "r²SCAN", "program": "dft", "energy_above_hull_meV_per_atom": 63, "magnetic_order": "none"}, "run_times": {"this_property": ["r²SCAN single point with electric field gradients (8 atoms, 2,662 k-points): 12 s on 16 vCPUs (AMD EPYC).", "r²SCAN single point with electric field gradients (8 atoms, 1,372 k-points): 21 s on 4 vCPUs (AMD EPYC).", "Together these used 4.6 vCPU-minutes."]}}